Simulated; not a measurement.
{"formula": "Ta2NbO7F", "space_group": "Cmmm", "property": "surface energy and band edges", "of": {"face": "(3 1 0)", "terminations": ["O (out of TaO2), with F at 0.46 Å, O at 0.62 Å, TaO (out of TaO2) at 0.87 Å and NbO at 1.52 Å beneath it as cut", "O (out of TaO2), with O at 0.62 Å, TaO (out of TaO2) at 0.87 Å and NbO at 1.52 Å beneath it as cut"]}, "method": {"name": "r²SCAN on a slab", "program": "dft"}, "notes": ["The cut isn't flat, but goes round some atoms.", "The cut breaks 9.5 Ta–O (2.07 Å) and 1.6 Ta–F (2.12 Å) bonds per nm², for the two new faces together.", "The slab's two sides differ, so its energy and stress are their means, and any pair of numbers is in the order of the terminations.", "The slab is bare and stoichiometric. A learned potential (PET-OMat) chose its cut.", "The values leave out spin–orbit coupling.", "The remaining notes are on the crystal's structure and ground state.", "The gap in r²SCAN is typically 20 to 30% too narrow, by our tests."], "caution": "Some of these results are doubtful; see the notes after them.", "values": {"mean_surface_energy_J_per_m2": null, "ionisation_energy_eV": null, "electron_affinity_eV": null}, "structure": {"cell": {"a": 6.445, "b": 10.713, "c": 3.842}, "sites": [["Ta", "4i", 0, 0.3019, 0], ["Nb", "2a", 0, 0, 0], ["O", "2d", 0, 0, 0.5], ["O", "4j", 0, 0.3147, 0.5], ["O", "8p", 0.1913, 0.1464, 0], ["F", "2b", 0.5, 0, 0]], "relaxed_in": "r²SCAN", "starting_structure": "a calculated one, made by putting other elements into a structure from the Materials Project or the Crystallography Open Database and relaxing it with the learned potential PET-OMat", "slab": {"atoms": 88, "thickness_A": 16.9, "surface_cell": {"a": 3.84, "b": 16.39, "gamma": 90.0}}}, "ground_state": {"method": "r²SCAN", "program": "dft", "energy_above_hull_meV_per_atom": 11, "magnetic_order": "none"}, "notes_on_the_results": {"notes": ["As cut, the slab has an electric field inside, from a polar cut or from charge that passes between its sides, and it wasn't relaxed. Another termination of this face needn't have one. Such a field tilts a slab's levels, and makes its energy depend on its thickness. So its figures are unreliable, and none is given as a value."], "on_the_method": {"known_error": "None applies, since it gives no value."}}, "run_times": {"this_property": ["The learned potential PET-OMat, first guess at the structure, which DFT may not use (11 atoms): 9 s on 4 vCPUs (Intel Xeon).", "The learned potential PET-OMat, screening and relaxations of candidate slabs, 4 runs (at most 128 atoms): from 2.0 min (1 face) to 11 min (13 faces) on 16 vCPUs, summing to 20 min.", "r²SCAN relaxation in a fixed cell, 6 runs (cell with vacuum): from 18 s (44 atoms, 10 k-points, 6 steps) to 40 s (66 atoms, 9 k-points, 10 steps) on 16 vCPUs, summing to 2.7 min.", "r²SCAN single point, 8 runs: from 7 s (11 atoms, 96 k-points) to 82 s (44 atoms, 12 k-points, cell with vacuum) on 4 vCPUs, summing to 4.1 min.", "r²SCAN single point, 8 runs: from 16 s (44 atoms, 12 k-points, cell with vacuum) to 4.2 min (88 atoms, 60 k-points, cell with vacuum) on 16 vCPUs (AMD EPYC), summing to 7.3 min.", "r²SCAN single point with band energies, 3 runs (12 k-points, cell with vacuum): from 34 s (66 atoms, bands at 16 k-points) to 67 s (88 atoms, bands at 21 k-points) on 16 vCPUs (AMD EPYC), summing to 2.3 min.", "r²SCAN single point with band energies, 2 runs (11 atoms, bands at 1 k-point): 10 s (60 k-points) and 11 s (90 k-points) on 4 vCPUs (Intel Xeon).", "HSE06 single point with band energies (11 atoms, 90 k-points, bands at 6 k-points): 19 s on 16 vCPUs (AMD EPYC).", "HSE06 single point, 3 runs (cell with vacuum): from 69 s (44 atoms, 8 k-points) to 2.7 min (44 atoms, 4 k-points) on 16 vCPUs (AMD EPYC), summing to 5.0 min.", "Together these used 10 vCPU-hours.", "These runs were for 4 cuts of its faces together."]}}